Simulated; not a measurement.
{"formula": "Ba2LuSbO6", "space_group": "Fm-3m", "property": "orbital make-up of the electronic states", "method": {"name": "r²SCAN, with Löwdin's projections of the states", "program": "our DFT code", "known_error": "In our tests on 61 crystals, our DFT code and VASP agreed within 0.05 eV on a centre and 1 point on a share nine times in ten, but another choice of orbitals often changes a share by 10 to 60% of itself, and typically moves a centre by 0.1 eV, or by 0.3 for an early metal's d and 0.7 for a metal's p."}, "notes": ["Our DFT code projects the states on free atoms' orbitals, made orthogonal by Löwdin's method, and our own script averages over energy, so counts and shares are approximate.", "A shell's centre is the mean energy of the middle 80% of its filled states, over all its element's atoms, and its marks are the means around their 10% and 90% points. Its count includes its share of the bonds, so a formally empty shell has one too.", "What a shell has below the lowest energy that is counted, as in the 2s bands of N, O and F, is left out, so its count can be short.", "Energies are from the valence-band top, and states are counted down to −12 eV, or −17 for Ba 5p and Sb 5s. A shell may have gaps between its marks, so its centre is a mean and needn't be a level. Weight in a distant band can pull a mark far out, and the centre too.", "The shares of the highest filled and the lowest empty state are means over any states that are degenerate with them. Those within 0.3 eV can differ, since a flatter band nearby can outweigh that state.", "The empty d shell of Ba is projected on for the shares, and not for the counts.", "The d shells of Ba and Lu are wide enough to take in part of the neighbours' states, so their weight in the filled states can be too high.", "r²SCAN puts Lu's filled 4f levels too high, so their centre is too shallow, and their share of the highest filled states can be too high.", "These states are calculated without spin–orbit coupling, which would split Ba 5p, Lu 4f and Sb 5p.", "The remaining notes are on the crystal's structure and ground state.", "The gap in r²SCAN is typically 20 to 30% too narrow, by our tests."], "caution": "Some of these results are doubtful; see the notes after them.", "structure": {"cell": {"a": 8.365}, "sites": [["Ba", "8c", 0.25, 0.25, 0.25], ["Lu", "4a", 0, 0, 0], ["Sb", "4b", 0.5, 0.5, 0.5], ["O", "24e", 0.2617, 0, 0]], "relaxed_in": "r²SCAN", "starting_structure": "a calculated one from the Materials Project"}, "values": {"filled_shells": {"Ba 5p": {"electrons_per_atom": 5.9, "centre_eV": -10.51, "lower_mark_eV": -10.7, "upper_mark_eV": -9.7}, "Lu 5d": {"electrons_per_atom": 1.4, "centre_eV": -2.55, "lower_mark_eV": -7.3, "upper_mark_eV": -1.2}, "Lu 4f": {"electrons_per_atom": 14.0, "centre_eV": -1.46, "lower_mark_eV": -1.9, "upper_mark_eV": -0.8}, "Sb 5s": {"electrons_per_atom": 0.7, "centre_eV": -7.39, "lower_mark_eV": -7.6, "upper_mark_eV": -7.2}, "Sb 5p": {"electrons_per_atom": 1.1, "centre_eV": -4.16, "lower_mark_eV": -4.6, "upper_mark_eV": -3.2}, "O 2p": {"electrons_per_atom": 5.2, "centre_eV": -1.72, "lower_mark_eV": -4.6, "upper_mark_eV": -0.3}}, "shares_within_0.3_eV_of_the_valence_band_top_percent": {"O 2p": 87, "Lu 4f": 9, "Ba 5d": 1, "the rest": 2}, "shares_within_0.3_eV_of_the_conduction_band_bottom_percent": {"Sb 5s": 28, "O 2p": 23, "the rest": 49}, "shares_of_the_highest_filled_state_percent": {"O 2p": 99, "the rest": 1}, "shares_of_the_lowest_empty_state_percent": {"Sb 5s": 27, "O 2p": 20, "the rest": 53}}, "ground_state": {"method": "r²SCAN", "program": "our DFT code", "energy_above_hull_meV_per_atom": 0, "magnetic_order": "none"}, "notes_on_the_results": {"notes": ["The highest energy at which Ba 5p holds most of the states is −10.27 eV, and the next band begins 2.35 eV above that.", "The rest of the states lies in shells that aren't named, such as most elements' outer s, or in no orbital, as between the atoms. At the conduction-band bottom it is so large that the named shells are a poor description. Most metals' empty p shells aren't projected on, so their neighbours' counts and shares take in part of that weight.", "The remaining notes are on the crystal's structure and ground state.", "Learned potentials relaxed some other structures of this formula and put them higher, and DFT didn't calculate them, so one may still be lower."]}, "run_times": {"this_property": ["Our DFT code, r²SCAN single point with density of states, 2 runs (10 atoms, 5×5×5 k-mesh, 12×12×12 k-mesh for the density of states): 6 to 8 s each on 16 vCPUs (AMD EPYC).", "Of these, the runs added for the analysis of the shells (methods run: r²SCAN) used 96 vCPU-seconds.", "Of these, the runs added for the analysis of the band edges (methods run: r²SCAN) used 2.1 vCPU-minutes.", "A calculation may also rest on runs that weren't added for it."]}}